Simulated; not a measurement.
{"formula": "CoAlAm3S7", "space_group": "P6_3", "property": "orbital make-up of the electronic states", "method": {"name": "r²SCAN, with Löwdin's projections of the states", "program": "our DFT code", "known_error": "In our tests on 61 crystals, our DFT code and VASP agreed within 0.05 eV on a centre and 1 point on a share nine times in ten, but another choice of orbitals often changes a share by 10 to 60% of itself, and typically moves a centre by 0.1 eV, or by 0.3 for an early metal's d and 0.7 for a metal's p."}, "notes": ["Our DFT code projects the states on free atoms' orbitals, made orthogonal by Löwdin's method, and our own script averages over energy, so counts and shares are approximate.", "A shell's centre is the mean energy of the middle 80% of its filled states, over all its element's atoms, and its marks are the means around their 10% and 90% points. Its count includes its share of the bonds, so a formally empty shell has one too.", "Energies are from the Fermi level, and states are counted down to −12 eV, or −17 for Al 3p, Am 6d and S 3p. A shell may have gaps between its marks, so its centre is a mean and needn't be a level. Weight in a distant band can pull a mark far out, and the centre too.", "In reality the 5f states of Am are much changed by spin–orbit coupling and by correlation, which are left out, so their figures are only a rough guide.", "Densities of states are of both spins, and are converged to about 5%, except beside narrow peaks and in dips. Those at the Fermi level are averaged over about 0.1 eV, so beside a steep edge they take in its tail.", "The rest of the states lies in shells that aren't named, such as most elements' outer s, or in no orbital, as between the atoms. Most metals' empty p shells aren't projected on, so their neighbours' counts and shares take in part of that weight.", "The d shell of Am is wide enough to take in part of the neighbours' states, so its weight in the filled states and at the Fermi level can be too high.", "The remaining notes are on the crystal's structure and ground state.", "Nearly all the compounds of Am from which the hull is built are copies of like elements' compounds, so a missing competing phase is likelier than usual.", "A partly filled 5f shell has several states in r²SCAN, and a calculation can end in one that is up to 0.1 eV per atom above the lowest, with another gap and another ranking of the magnetic orders. In our tests against measurement, r²SCAN bound trivalent americium too weakly, by about 0.8 eV for each Am atom, and tetravalent by 0.4. So it can make americium divalent where it really isn't.", "The ground state's moments on americium are the spins alone, without the orbital moments that spin–orbit coupling brings. In trivalent americium, the usual kind, the orbital moment cancels the spin, so americium may really have no moment.", "r²SCAN puts the filled 5f levels of americium too high and the empty ones too low, which can close a gap, and then makes its magnetic order unreliable.", "Without a U, r²SCAN can turn an insulating sulfide or selenide with moments into a metal, as r²SCAN did GaV₄S₈ in our tests, though most such metals had no gap in HSE06 either.", "r²SCAN can give a metal moments that are too large, or that the real one lacks, and can choose the wrong order."], "caution": "The crystal's structure or ground state is in some doubt; see the notes after the results.", "values": {"filled_shells": {"Co 3d": {"electrons_per_atom": 7.7, "centre_eV": -2.05, "lower_mark_eV": -4.4, "upper_mark_eV": -0.9}, "Al 3p": {"electrons_per_atom": 1.6, "centre_eV": null, "lower_mark_eV": null, "upper_mark_eV": -2.6}, "Am 6d": {"electrons_per_atom": 1.8, "centre_eV": null, "lower_mark_eV": null, "upper_mark_eV": -1.7}, "Am 5f": {"electrons_per_atom": 6.5, "centre_eV": -0.77, "lower_mark_eV": -1.8, "upper_mark_eV": -0.3}, "S 3p": {"electrons_per_atom": 4.6, "centre_eV": -3.21, "lower_mark_eV": -5.3, "upper_mark_eV": -1.5}}, "states_at_the_fermi_level_per_eV_per_atom": 0.62, "mean_states_per_eV_per_atom_in_ranges_from_the_fermi_level": {"−1.5 to 0 eV": 1.31, "−0.3 to 0 eV": 0.57, "0 to 0.3 eV": 0.55, "0 to 1.5 eV": 0.3}, "shares_at_the_fermi_level_percent": {"Am 5f": 77, "S 3p": 16, "Am 6d": 3, "Co 3d": 2, "the rest": 2}, "states_at_the_fermi_level_per_eV_per_atom_of_its_element": {"Co 3d": 0.15, "Al 3p": 0.014, "Am 6d": 0.065, "Am 5f": 1.9, "S 3p": 0.17}}, "structure": {"cell": {"a": 9.771, "c": 6.213}, "sites": [["Co", "2a", 0, 0, 0], ["Al", "2b", "1/3", "2/3", 0.0806], ["Am", "6c", 0.1498, 0.379, 0.6534], ["S", "2b", "1/3", "2/3", 0.4386], ["S", "6c", 0.0878, 0.2081, 0.2581], ["S", "6c", 0.0928, 0.5725, 0.9375]], "relaxed_in": "r²SCAN", "starting_structure": "a guess, made by putting other elements into another crystal's structure, with its cell estimated from like compounds, by learned potentials and a fit to DFT's volumes"}, "ground_state": {"method": "r²SCAN", "program": "our DFT code", "energy_above_hull_meV_per_atom": 28, "magnetic_order": "ferromagnetic"}, "notes_on_the_results": {"notes": ["Part of Al 3p lies far down, among the s bands, which pull its lower mark down to −12.7 eV, and can pull its centre too, which comes out at −6.87 eV, so neither is given as a value.", "Part of Am 6d lies far down, among the s bands, which pull its lower mark down to −13.1 eV, and can pull its centre too, which comes out at −5.38 eV, so neither is given as a value.", "Within 1.5 eV of the Fermi level the density of states, per eV and atom and averaged over about 0.1 eV, is highest (2.70) at −0.60 eV. It stays above half of that from −1.13 to −0.48 eV. Within 1.5 eV of the Fermi level it is lowest (0.13) at +1.25 eV.", "The remaining notes are on the crystal's structure and ground state.", "The Co ions lie on a symmetry axis and, by a rough count from the net moment, may have their d level partly filled, and no run started from a Jahn–Teller distortion that alternates from ion to ion. So r²SCAN could have missed a gap that needs such a distortion, or an order of the orbitals or charges.", "Spin–orbit coupling takes the ground state's density of states at the Fermi level from 0.62 to 0.87 per eV per atom. So large a change may come from a sharp peak, and is then unreliable."]}, "run_times": {"this_property": ["Our DFT code, r²SCAN single point with density of states (24 atoms, 150 k-points, 704-point k-mesh for the density of states, spin-polarised): 5.8 min on 16 vCPUs (Intel Xeon)."]}}